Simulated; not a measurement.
{"material": "amorphous La₈₃Zr₁₇ oxide", "family": "amorphous high-κ oxides", "design": {"base": "La", "second": "Zr", "second_percent": 17, "third": null, "third_percent": 0, "fourth": null, "fourth_percent": 0, "nitrogen": 0}, "nominal_atomic_percent": {"La": 32.11, "O": 61.32, "Zr": 6.58}, "method": "One cell of this glass, which learned potentials quenched from the melt and DFT then relaxed. One cell's values scatter about the glass's. Springs kept the hot anions from pairing. So fast a quench leaves more disorder than a real glass has, and the composition may really crystallise or unmix. VASP then calculated the cells in r²SCAN+rVV10 at one k-point, without spin. A learned potential proposes how the ions follow a strain or a field, and directions in which it slides are pinned. That can leave one cell's modulus a fifth too high. The moduli are Voigt's averages, an upper bound. Neighbours are counted within 1.32 times the cation's usual distance to its three nearest anions, and their means are over the cations. The mean bond length averages each kind of bond's median. The formation energy is from the elements' crystals and molecules, with no correction. The electrons' responses are plain r²SCAN's. The spectrum is of independent electrons on a finer mesh, with the empty bands raised by HSE06's shift. Tauc's line is fitted where α is 30,000 to 200,000 per cm, and no gap is given where it ends well below the cells' lowest transitions. The index is at 633 nm, from ε∞ in a finite field, with that spectrum's dispersion.", "check_against_measurements": {"summary": "Against measurements on dense films and bulk glasses of oxides and oxynitrides, this method's mean error, and its root-mean-square error in a change, were: density 1% low and 5% (45 cases); Young's modulus 18% low and 21% (29 cases); index 1% high and 3% (34 cases); dielectric constant κ 3% low and 37% (76 cases); Tauc gap 13% low and 23% (31 cases, and 1 with no value). Over amorphous materials of all sorts, they were 1% high and 2% for 50 bond lengths, and 1% high and 13% for 53 coordination numbers. No formation energy or thermal conductivity was compared.", "properties": {"density": {"bar": "met", "least_change_taken_as_resolved": "12%"}, "Young's modulus": {"bar": "missed, with an error in a change of 21% (23% among films), against a bar of 11% and 64% for predicting no change", "least_change_taken_as_resolved": "26%"}, "refractive index": {"bar": "missed, with an error in a change of 4.1% among films, against a bar of 3.5% and 19% for predicting no change", "least_change_taken_as_resolved": "7%"}, "dielectric constant κ": {"bar": "missed, with an error in a change of 37% (45% among films), against a bar of 15% and 90% for predicting no change", "least_change_taken_as_resolved": "57%"}, "Tauc gap": {"bar": "missed, with an error in a change of 23%, against a bar of 9% and 39% for predicting no change", "least_change_taken_as_resolved": "26%"}, "mean bond length": {"bar": "missed, with an error in a change of 2.7% among films, against a bar of 2% and 22% for predicting no change", "least_change_taken_as_resolved": "4%"}, "mean coordination number": {"bar": "missed, with an error in a change of 13% (15% among films), against a bar of 10% and 69% for predicting no change", "least_change_taken_as_resolved": "17%"}}}, "known_limit": "In the comparison with measurements, five of nine films with much La or Zr had a calculated κ of 1.6 to 1.8 times the measured one, though two of LaLuO₃ had a third too little. So a rise in κ that comes from adding either may not be real.", "atoms_in_the_cell": {"La": 32, "O": 60, "Zr": 6}, "density_g_per_cm3": 6.157, "youngs_modulus_gpa": 81.159, "mean_coordination": 6.553, "mean_bond_length_angstrom": 2.416, "formation_energy_ev_per_atom": -3.663, "bulk_modulus_gpa": 75.505, "shear_modulus_gpa": 30.722, "failures": [], "structure_from_the_learned_potential": {"cubic_cell_side_angstrom": 11.754, "positions_angstrom": {"La": [[8.015, 3.133, 5.066], [2.502, 2.508, 8.405], [3.282, 1.267, 0.304], [0.753, 4.387, 10.945], [4.56, 4.91, 10.729], [5.561, 10.452, 2.413], [4.683, 11.435, 9.076], [6.65, 1.934, 11.484], [0.554, 8.215, 5.069], [6.449, 2.859, 8.059], [8.324, 10.658, 9.906], [9.043, 7.929, 2.811], [9.996, 4.353, 2.627], [8.718, 5.441, 10.741], [2.138, 11.39, 4.374], [10.703, 1.462, 10.842], [0.61, 1.942, 2.385], [4.307, 2.364, 4.93], [2.578, 6.758, 7.986], [0.898, 4.502, 5.131], [1.158, 10.438, 8.32], [5.685, 5.904, 5.122], [0.463, 10.236, 0.692], [6.619, 4.774, 2.004], [10.786, 7.919, 9.522], [6.371, 8.002, 8.164], [0.427, 6.73, 1.642], [8.943, 0.684, 2.304], [11.029, 1.35, 5.955], [3.314, 8.651, 10.967], [9.205, 6.507, 5.926], [6.921, 11.199, 5.794]], "O": [[4.594, 5.934, 2.64], [5.987, 9.564, 10.231], [10.962, 8.735, 1.881], [8.606, 0.619, 11.569], [7.183, 7.446, 6.156], [5.921, 3.664, 4.055], [4.267, 3.182, 7.085], [10.848, 10.17, 10.409], [1.325, 1.831, 4.784], [1.968, 11.622, 2.026], [8.003, 5.607, 3.938], [9.643, 5.893, 8.298], [4.519, 11.063, 4.723], [7.117, 4.598, 6.577], [10.314, 3.611, 9.86], [3.179, 4.352, 4.558], [4.464, 7.269, 6.646], [2.8, 10.845, 10.519], [10.909, 11.601, 7.815], [8.006, 2.828, 1.875], [7.54, 9.145, 1.333], [10.183, 4.317, 5.685], [2.085, 8.358, 1.205], [4.397, 1.99, 9.948], [11.025, 0.347, 1.216], [11.177, 6.289, 11.135], [4.824, 8.495, 1.065], [2.364, 9.048, 6.715], [5.008, 3.528, 0.752], [6.842, 0.616, 9.251], [8.97, 2.518, 7.358], [4.515, 7.098, 9.618], [8.216, 7.904, 10.273], [0.317, 3.203, 7.409], [5.322, 0.269, 0.738], [2.617, 9.081, 4.039], [1.478, 8.211, 9.519], [9.783, 8.719, 5.004], [10.98, 3.156, 0.757], [7.275, 11.309, 3.455], [11.246, 8.739, 7.383], [6.911, 3.939, 10.136], [10.241, 2.129, 3.672], [10.873, 6.461, 3.681], [8.958, 5.927, 1.287], [2.517, 4.75, 9.362], [6.409, 1.616, 5.981], [1.321, 2.036, 10.734], [0.822, 4.311, 2.706], [0.942, 6.36, 6.388], [5.083, 8.283, 4.031], [6.43, 6.184, 0.002], [2.09, 6.526, 3.301], [5.313, 9.904, 7.208], [2.973, 2.541, 2.342], [2.497, 5.304, 0.569], [0.187, 10.723, 5.396], [9.178, 11.734, 5.493], [2.775, 0.272, 7.703], [8.32, 9.858, 7.67]], "Zr": [[6.621, 8.167, 11.65], [3.553, 7.753, 2.679], [10.223, 3.942, 7.843], [3.002, 4.555, 2.472], [10.005, 10.146, 6.525], [4.115, 9.101, 5.704]]}}, "structure_relaxed_by_dft": {"cubic_cell_side_angstrom": 11.709, "positions_angstrom": {"La": [[7.973, 3.062, 5.073], [2.476, 2.53, 8.368], [3.227, 1.18, 0.292], [0.748, 4.373, 10.951], [4.52, 4.883, 10.681], [5.518, 10.382, 2.42], [4.679, 11.407, 9.029], [6.617, 1.915, 11.5], [0.532, 8.195, 5.017], [6.431, 2.857, 8.064], [8.296, 10.611, 9.895], [8.987, 7.932, 2.808], [9.938, 4.312, 2.615], [8.718, 5.412, 10.714], [2.148, 11.349, 4.332], [10.634, 1.461, 10.778], [0.618, 1.922, 2.359], [4.266, 2.328, 4.948], [2.541, 6.732, 7.944], [0.911, 4.564, 4.992], [1.177, 10.424, 8.285], [5.625, 5.843, 5.12], [0.438, 10.165, 0.678], [6.611, 4.78, 2.004], [10.73, 7.899, 9.441], [6.356, 7.964, 8.133], [0.432, 6.682, 1.645], [8.922, 0.639, 2.311], [11.04, 1.389, 5.919], [3.302, 8.599, 10.924], [9.147, 6.471, 5.891], [6.901, 11.119, 5.772]], "O": [[4.619, 5.914, 2.681], [5.914, 9.527, 10.188], [10.961, 8.706, 1.978], [8.553, 0.605, 11.563], [7.139, 7.455, 6.116], [5.907, 3.605, 4.048], [4.255, 3.254, 7.081], [10.758, 10.15, 10.366], [1.353, 1.842, 4.751], [1.975, 11.522, 1.959], [7.943, 5.614, 3.908], [9.616, 5.89, 8.256], [4.52, 11.029, 4.7], [7.115, 4.597, 6.561], [10.311, 3.626, 9.821], [3.179, 4.319, 4.469], [4.419, 7.237, 6.619], [2.772, 10.804, 10.441], [10.898, 11.587, 7.781], [7.939, 2.791, 1.901], [7.534, 9.111, 1.297], [10.128, 4.258, 5.652], [2.073, 8.305, 1.195], [4.38, 2.049, 9.946], [10.98, 0.324, 1.214], [11.143, 6.287, 11.075], [4.817, 8.435, 1.064], [2.345, 9.036, 6.68], [4.831, 3.638, 0.896], [6.814, 0.635, 9.251], [8.914, 2.524, 7.397], [4.497, 7.05, 9.572], [8.175, 7.877, 10.193], [0.332, 3.199, 7.373], [5.281, 0.245, 0.736], [2.612, 9.061, 4.008], [1.461, 8.205, 9.484], [9.738, 8.722, 4.968], [10.849, 3.138, 0.745], [7.299, 11.134, 3.442], [11.21, 8.733, 7.324], [6.915, 3.882, 10.179], [10.249, 2.11, 3.641], [10.865, 6.368, 3.726], [8.956, 5.94, 1.294], [2.457, 4.746, 9.343], [6.351, 1.575, 6.015], [1.281, 2.019, 10.715], [0.891, 4.27, 2.533], [0.916, 6.334, 6.361], [5.064, 8.274, 4.008], [6.415, 6.153, 11.698], [2.062, 6.502, 3.338], [5.288, 9.87, 7.197], [2.993, 2.413, 2.367], [2.557, 5.354, 0.545], [0.18, 10.729, 5.341], [9.129, 0.052, 5.479], [2.794, 0.317, 7.638], [8.313, 9.837, 7.638]], "Zr": [[6.594, 8.133, 11.588], [3.526, 7.695, 2.673], [10.201, 3.946, 7.803], [3.12, 4.438, 2.36], [9.981, 10.157, 6.479], [4.098, 9.069, 5.685]]}}, "run_times": ["melt and quench on the learned potential PET-MAD-S 1.6, 6 runs (98 to 101 atoms): 3,706 to 4,490 s each on 4 vCPUs (AMD EPYC, Intel Xeon).", "r²SCAN+rVV10 relaxation in VASP, 6 runs (98 to 101 atoms): 582 to 2,821 s each on 16 vCPUs (AMD EPYC, Intel Xeon).", "r²SCAN response to a field in VASP, 4 runs (98 to 101 atoms): 2,038 to 3,662 s each on 16 vCPUs (AMD EPYC, Intel Xeon).", "r²SCAN+rVV10 force constants in VASP, 4 runs (98 to 101 atoms): 1,342 to 2,448 s each on 16 vCPUs (AMD EPYC, Intel Xeon).", "r²SCAN+rVV10 elastic constants in VASP, 6 runs (98 to 101 atoms): 2,198 to 3,531 s each on 16 vCPUs (AMD EPYC, Intel Xeon).", "HSE06 levels in VASP, 4 runs (98 to 101 atoms): 422 to 554 s each on 16 vCPUs (AMD EPYC, Intel Xeon).", "r²SCAN optical spectrum in VASP, 4 runs (98 to 101 atoms): 998 to 2,032 s each on 16 vCPUs (AMD EPYC, Intel Xeon)."]}